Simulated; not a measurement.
{"formula": "SnVSe2", "space_group": "P6_3/mmc", "property": "magnetic ordering temperature, exchange couplings and magnons", "method": {"name": "r²SCAN linear response, with a classical Monte Carlo", "program": "The DFT code and UppASD 6.0.2"}, "notes": ["The spins are turned slightly, with all the electrons free to relax, and the energy is mapped on E = −Σ J e·e over pairs of unit vectors, so a positive J favours parallel spins.", "The Curie–Weiss temperature is much rougher than an ordering temperature, and can have the wrong sign where couplings compete.", "A coupling's neighbours are the number of such pairs that an atom of its first site has, on average.", "The values leave out spin–orbit coupling.", "The remaining notes are on the crystal's structure and ground state.", "Without a U, r²SCAN can turn an insulating sulfide or selenide with moments into a metal, as r²SCAN did GaV₄S₈ in our tests, though most such metals had no gap in HSE06 either.", "r²SCAN can give a metal moments that are too large, or that the real one lacks, and can choose the wrong order."], "caution": "Some of these results are doubtful; see the notes after them.", "structure": {"cell": {"a": 3.412, "c": 17.936}, "sites": [["Sn", "2a", 0, 0, 0], ["V", "2c", "1/3", "2/3", 0.25], ["Se", "4e", 0, 0, 0.1642]], "relaxed_in": "r²SCAN", "starting_structure": "a calculated one, made by putting other elements into a structure from the Materials Project or the Crystallography Open Database and relaxing it with the learned potential PET-OMat"}, "values": {"neel_temperature_K": 66, "mean_field_temperature_K": 152, "curie_weiss_temperature_K": -333, "model_keeps_the_order": true, "magnon_bandwidth_meV": 142, "fastest_magnon_speed_km_per_s": 64, "slowest_magnon_speed_km_per_s": 25, "mean_spins_with_what_they_induce_μB": {"V": 1.12}, "chief_couplings": [{"pair": "V–V", "distance_Å": 3.41, "neighbours": 4, "spins": "opposed", "J_meV": -16.3}, {"pair": "V–V", "distance_Å": 3.41, "neighbours": 2, "spins": "parallel", "J_meV": -6.6}, {"pair": "V–V", "distance_Å": 5.91, "neighbours": 4, "spins": "opposed", "J_meV": -4.1}, {"pair": "V–V", "distance_Å": 5.91, "neighbours": 2, "spins": "parallel", "J_meV": -2.3}, {"pair": "V–V", "distance_Å": 6.82, "neighbours": 2, "spins": "parallel", "J_meV": 3.5}, {"pair": "V–V", "distance_Å": 6.82, "neighbours": 4, "spins": "parallel", "J_meV": -0.1}, {"pair": "V–V", "distance_Å": 10.37, "neighbours": 4, "spins": "opposed", "J_meV": 0.43}, {"pair": "V–V", "distance_Å": 10.37, "neighbours": 4, "spins": "opposed", "J_meV": 0.21}, {"pair": "V–V", "distance_Å": 10.37, "neighbours": 4, "spins": "parallel", "J_meV": 0.1}]}, "ground_state": {"method": "r²SCAN", "program": "dft", "energy_above_hull_meV_per_atom": 134, "magnetic_order": "antiferromagnetic"}, "notes_on_the_results": {"notes": ["In this calculation it is a metal.", "All of one atom's couplings add up to: V +71.6 meV. In such a sum each counts as positive where it favours this order. The model fades them out between 12 and 24 Å, and each sum is of the faded ones, though the chief couplings are given whole. Pairs that the crystal's symmetry relates have different couplings in this order, which no Heisenberg model on a rigid lattice would give. One cause may be that the order strains the cell, so that the pairs' lengths differ from those listed by up to 0.06 Å. The couplings are therefore averaged for all but the magnons, and then add up to: V +39.4 meV. In the model, parallel spins lie 63 meV per spin above this order, with the structure held.", "In the model this order is stable against every small turn, so no spiral, canting or other order lies lower.", "In one direction its order has next to no stiffness, since its layers or chains are hardly coupled or since couplings cancel, and a lone layer or chain of such spins never quite orders. So the Monte Carlo's figure is only an estimate: the temperature at which the order spreads across the finite sample that was simulated, or across one of its layers. Whether and where the real crystal orders would depend on its anisotropy and on quantum fluctuations, which are left out. Couplings that oppose this order cancel 51% of those that favour it. The Monte Carlo's figure is sensitive to errors in that share.", "The magnons are from linear spin-wave theory without anisotropy. The higher magnons would be broadened by the electrons' spin flips. The model holds these small moments at a fixed size, so its magnons may be far off.", "The response is on a k-mesh of 240 points, with a smearing of 0.1 eV.", "Moments this small change their size as they turn, which the model leaves out, so the temperatures may be wrong by a factor of two or more.", "A metal's distant couplings converge slowly. In our test on 142 metals of up to 16 atoms, by the force theorem, a k-mesh 1.5 times as fine, with the couplings faded out by 36 Å, changed the mean-field temperature by a median 1%. It changed those stiffnesses and magnon speeds that we would give as values by a median 3%, and one in ten by over 14%, and it reversed the order's stability against small turns in 9 of the metals.", "The remaining notes are on the crystal's structure and ground state.", "In its magnetic order, a distortion strains the crystal by up to 0.9% and shifts atoms by up to 0.08 Å, which is averaged out in the structure that is given."]}, "run_times": {"this_property": ["r²SCAN single point (16 atoms, 48 k-points, spin-polarised, light settings): 11 s on 4 vCPUs (AMD EPYC).", "r²SCAN single point with exchange couplings (16 atoms, 240 k-points, spin-polarised): 13 min on 16 vCPUs (Intel Xeon).", "UppASD, classical Heisenberg Monte Carlo temperature scan with the model's ground state and spin waves (4 spins and 1,320 couplings per cell, supercells of some thousands of spins): 10 min on 2 vCPUs (AMD EPYC).", "Together these used 3.8 vCPU-hours."]}}